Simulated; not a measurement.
{"material": "amorphous Sb₁₇As₁₁Se₆₁S₁₁", "nominal_atomic_percent": {"As": 11.0, "S": 11.0, "Sb": 17.0, "Se": 61.0}, "how_its_cells_were_made": "A learned potential (a NEP) cooled 6 melts of about 100 atoms (starting temperature 1200 K) at 0.7 K/ps, under 0.3 GPa, and another, PET-MAD, annealed them. VASP, in r²SCAN+rVV10 without spin, then relaxed each glass's atoms and volume at 0 K. The melts were cooled under a load, which was chosen to bring six trial glasses near their measured densities. So fast a quench leaves more disorder than a real glass has, and the composition may really crystallise or unmix.", "cells": 6, "density": {"method": "The volume that VASP's r²SCAN+rVV10 gave after the learned potential's quench.", "known_error": "It was about 4% under the measured density in 32 chalcogenide glasses and films.", "g_per_cm3": 4.53}, "thermal_conductivity": {"method": "Calculated by the harmonic theory of Allen and Feldman, in r²SCAN+rVV10 without spin, by our plane-wave PAW DFT code. That relaxed each cell's atoms again at its volume, to 0.003 eV/Å, and found its force constants by perturbation theory, at 300 eV and Γ. They were interpolated to 4×4×4 wavevectors, with the long-ranged forces of the Born charges. Those forces are left out in cell 3, where the filled and empty levels at that k-point, which may be a defect's, lie within 0.5 eV, and the levels there are smeared by 0.05 eV. A mode's diffusivity sums its couplings to the others by the heat flux, and we gave that sum's delta function a Gaussian's standard deviation of 0.36 to 0.37 meV, which is four spacings of the lower half of the modes. The modes have Bose–Einstein statistics, and the structure is frozen at every temperature. Anharmonicity, the long free paths of sound waves, any electrons' heat and a film's interfaces are left out.", "known_error": "It usually reads low, and it failed its check on changes. For about 35 chalcogenide glasses and films at room temperature, it gave a median of about 0.75 of the measured value, and 0.6 to 1.15 for eight in ten. Most bulk selenides read about 0.7, as did Ge₂Sb₂Te₅, the best-measured film, while one laboratory's films and two Te-rich glasses mostly read high. It followed the changes among bulk Ge–Ga–Se glasses, but among like tellurides it did worse than assuming none. Other temperatures are unchecked, and many such glasses soften or crystallise below 600 K.", "numerical_tests": "In tests on about ten chalcogenide cells, another k-point moved the value at 300 K by up to 4%, and the recommended 500 eV by about 1% at most. Leaving out the Born charges' forces lowered it by 2 to 6%. VASP's force constants, with our own sum, gave 7% more in one cell. Twice the atoms moved GeSe₂'s by −1 ± 3%.", "cautions": ["Some of these results are doubtful; see the notes after them."], "at_300_k_w_per_m_k": 0.149, "its_standard_error_over_the_cells": 0.004, "by_cell_at_300_k_w_per_m_k": {"1": 0.161, "2": 0.14, "3": 0.154, "4": 0.15, "5": 0.139, "6": 0.152}, "thermal_diffusivity_at_300_k_mm2_per_s": 0.112, "by_temperature_w_per_m_k": {"100 K": 0.137, "150 K": 0.144, "200 K": 0.147, "250 K": 0.149, "300 K": 0.149, "400 K": 0.15, "500 K": 0.151, "600 K": 0.151}, "notes_on_the_results": {"cautions": ["In cells 2 and 3, some interpolated modes away from Γ are imaginary, and are left out."]}}, "minimum_thermal_conductivity": {"method": "Cahill and Pohl's formula, for comparison, with the speeds of sound from Voigt's averages of VASP's r²SCAN+rVV10 elastic constants. For those a learned potential proposed how the ions follow a strain.", "known_error": "It reads high. For about 35 chalcogenides, the value at 300 K was a median 1.3 times the measured one, and 1.1 to 2.1 for eight in ten. Such cells' Young's moduli average about 14% under the measured ones, so the speeds are probably a little low.", "longitudinal_and_transverse_speeds_km_per_s": [2.23, 1.22], "at_300_k_w_per_m_k": 0.27, "at_high_temperature_w_per_m_k": 0.27}, "thermodynamics": {"method": "Our harmonic sums over the same r²SCAN+rVV10 modes of our DFT code, at constant volume.", "known_error": "They weren't checked against measurements. They leave out anharmonicity, expansion, the glass transition and the configurational entropy.", "heat_capacity_j_per_g_k": {"100 K": 0.221, "150 K": 0.26, "200 K": 0.278, "250 K": 0.289, "300 K": 0.294, "400 K": 0.301, "500 K": 0.304, "600 K": 0.305}, "vibrational_entropy_at_300_k_j_per_k_and_mole_of_atoms": 42.7, "zero_point_energy_mev_per_atom": 25.4}, "vibrations": {"method": "Our sums over the same harmonic r²SCAN+rVV10 modes and Allen–Feldman diffusivities of our DFT code, with the cells pooled. A participation ratio is 1 where all atoms share a mode's energy equally.", "known_error": "They weren't checked against measurements. In four cells of various glasses, VASP's wavenumbers agreed within about 5 cm⁻¹ (root mean square). So small a cell describes the lowest band poorly, and overstates a localised mode's participation ratio.", "columns": ["per cent of the modes", "their mean diffusivity in mm²/s", "per cent of the conductivity at 300 K", "their mean participation ratio at Γ", "per cent of the infrared intensity at Γ, by the Born charges of cells 1, 2, 4, 5 and 6"], "by_wavenumber_per_cm": {"0 to 50": [18.4, 0.282, 48.6, 0.47, 4.1], "50 to 100": [27.1, 0.141, 35.4, 0.43, 12.6], "100 to 150": [16.1, 0.062, 9.2, 0.25, 16.2], "150 to 200": [10.1, 0.033, 3.0, 0.11, 25.0], "200 to 250": [14.5, 0.022, 2.8, 0.11, 19.2], "250 to 300": [9.0, 0.012, 0.9, 0.07, 12.1], "300 to 350": [3.1, 0.005, 0.1, 0.03, 7.8], "350 to 400": [1.4, 0.002, 0.0, 0.02, 2.3], "400 to 450": [0.1, 0.0, 0.0, 0.02, 0.1], "450 to 500": [0.2, 0.001, 0.0, 0.02, 0.6]}}, "run_times": ["r²SCAN+rVV10 relaxation, perturbation theory with a field and Allen–Feldman sums in our DFT code, 5 runs (100 atoms): 935 to 1,188 s each on 16 vCPUs (AMD EPYC).", "r²SCAN+rVV10 relaxation, perturbation theory and Allen–Feldman sums in our DFT code (100 atoms): 1,003 s on 16 vCPUs (AMD EPYC)."]}